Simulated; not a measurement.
{"material": "V₂AlC on AlGaSb₂(001)", "family": "metallic compounds on III–V and II–VI semiconductors", "design": {"semiconductor": "AlGaSb2", "face": "(001)", "contact": "V2AlC"}, "name": "V₂AlC on AlGaSb₂(001)", "semiconductor": "AlGaSb2", "semiconductor_face": "(001)", "contact": "V2AlC", "contact_structure": "MAX phase", "contact_space_group": "P6_3/mmc", "spin": "none, so any magnetic order is left out", "terminating_element": null, "segregated_element": null, "method": "Periodic cells of alternating semiconductor and contact, each with two interfaces and its own orientation of the contact, which takes the strain. The learned potential PET-MAD chose each cell's endings and arrangement. Our DFT code then relaxed all but the semiconductor's middle in r²SCAN (PAW, 480 eV). A barrier joins r²SCAN's Fermi level to the bulk's HSE06 band edges through the electrostatic potential in that middle, with spin–orbit coupling in the valence edge. It and the interface energy are means of the cell's two interfaces. The interface energy is against the bulk semiconductor and the strained contact, whose strain energy is the learned potential's, at the chemical potentials given, which are in the middle of any range that is left free, and against the pure element for any added atoms. That with no reservoir has each cell at the potentials that favour it least, of those that the two crystals allow with the difference between the two mixed elements held as given. A relaxation has settled once its forces are under 0.12 eV/Å and the next step promises under 0.03 eV, or once they are under 0.35 eV/Å and two steps have gained under 0.03 eV.", "check_against_measurements": {"summary": "This method failed its comparison with measurements on such contacts. Against 47 published barriers of cleanly laid contacts on III–V crystals, nearly all pure metals and two on an antimony-covered face, it was 0.30 eV off (root mean square), and 0.19 eV too low on average. The difference between two contacts on one crystal was 0.22 eV off, which is worse than the 0.17 eV of predicting none, though the difference between two semiconductors under one metal did beat that. These compounds, the ordered alloys and interface energies are unchecked. So these values are this method's, and aren't known to be a real contact's.", "properties": {}}, "notes": ["every interface is clean and at 0 K; the search lets the outer 3 to 4 Å of each crystal mix, which for a reactive metal can take up most or all of the contact, as that may be only 11 Å thick", "the search is short and can miss the lowest arrangement, and the barriers have no image lowering or band bending", "the k-mesh is shifted to leave out the zone's centre, so states at a band's very edge aren't sampled; a negative barrier means that the Fermi level lies in the band, and its size is rough", "VASP supplied the band edges' small steps from the k-mesh to the true extrema, and the spin–orbit shift", "the two mixed elements' chemical potentials differ as the energies of formation of AlSb and GaSb do, or as nearly as the contact allows", "AlGaSb₂ is an ordered crystal, which stands for the alloy with equal parts", "a parent compound's calculated gap is 0.2 to 0.4 eV too narrow, so this crystal's is probably narrower than the real alloy's"], "caution": "Some of these results are doubtful; see the notes after them.", "electron_barrier_eV": 0.27, "hole_barrier_eV": 0.58, "hse06_band_gap_eV": 0.85, "interface_energy_J_per_m2": 1.17, "interface_energy_with_no_reservoir_J_per_m2": 1.27, "values_are": "means over the cells", "cells_without_a_result": 0, "barrier_standard_error_eV": 0.1, "barrier_standard_error_is": "from the 0.14 eV by which such a contact's cells usually scatter", "chemical_potentials_against_the_elements_eV": {"Al": -0.3, "Ga": -0.23, "Sb": -0.23, "V": -0.54, "C": -1.08}, "cells": [{"contact_face": "(0001)", "contact_strains_percent": [4.7, 0.7], "area_angstrom2": 114.0, "formula": "C30Al68Ga24Sb55V60", "electron_barrier_eV": 0.21, "hole_barrier_eV": 0.64, "interface_energy_J_per_m2": 1.22, "rough_electron_barriers_at_the_semiconductors_upper_and_lower_faces_from_the_field_in_its_middle_eV": [0.28, 0.13], "k_mesh": [4, 2, 1], "largest_force_eV_per_angstrom": 0.093, "relaxation_settled": true, "thickest_mixed_layer_angstrom": 0.0, "contact_atoms": 134, "contact_atoms_over_3.6_angstrom_from_the_semiconductors": 102, "structure_from_the_learned_potential": {"lattice_angstrom": [[-8.716, 0.0, 0.0], [-4.358, -13.075, 0.0], [3.127, 3.095, 42.231]], "species": ["C", "C", "C", "C", "C", "C", "C", "C", "C", "C", "C", "C", "C", "C", "C", "V", "V", "V", "V", "V", "V", "V", "V", "V", "V", "V", "V", "V", "V", "V", "Al", "Al", "Al", "Al", "Al", "Al", "Al", "Al", "Al", "Al", "Al", "Al", "Al", "Al", "Sb", "Sb", "Sb", "Sb", "Sb", "Sb", "Sb", "Al", "Al", "Al", "Al", "Al", "Al", "Sb", "Sb", "Sb", "Sb", "Sb", "Sb", "Ga", "Ga", "Ga", "Ga", "Ga", "Ga", "Sb", "Sb", "Sb", "Sb", "Sb", "Sb", "Al", "Al", "Al", "Al", "Al", "Al", "Sb", "Sb", "Sb", "Sb", "Sb", "Sb", "Ga", "Ga", "Ga", "Ga", "Ga", "Ga", "Sb", "Sb", "Sb", "Sb", "Sb", "Sb", "Al", "Al", "Al", "Al", "Al", "Al", "Sb", "Sb", "Sb", "Sb", "Sb", "Sb", "Ga", "Ga", "Ga", "Ga", "Ga", "Ga", "Sb", "Sb", "Sb", "Sb", "Sb", "Sb", "Al", "Al", "Al", "Al", "Al", "Al", "Sb", "Sb", "Sb", "Sb", "Sb", "Sb", "Ga", "Ga", "Ga", "Ga", "Ga", "Ga", "Sb", "Sb", "Sb", "Sb", "Sb", "Sb", "Al", "Al", "Al", "Al", "Al", "Al", "Al", "Al", "Al", "Al", "Al", "Al", "Al", "Al", "Al", "V", "V", "V", "V", "V", "V", "V", "V", "V", "V", "V", "V", "V", "V", "V", "C", "C", "C", "C", "C", "C", "C", "C", "C", "C", "C", "C", "C", "C", "C", "V", "V", "V", "V", "V", "V", "V", "V", "V", "V", "V", "V", "V", "V", "V", "Al", "Al", "Al", "Al", "Al", "Al", "Al", "Al", "Al", "Al", "Al", "Al", "Al", "Al", "Al", "V", "V", "V", "V", "V", "V", "V", "V", "V", "V", "V", "V", "V", "V", "V"], "cartesian_positions_angstrom": [[-6.752, -6.953, -17.919], [-5.3, -9.582, -17.898], [-5.306, -4.35, -17.907], [-9.66, -6.962, -17.912], [-3.844, -6.963, -17.911], [-2.395, -4.338, -17.903], [-8.208, -9.587, -17.892], [-8.212, -4.35, -17.903], [-11.11, -9.578, -17.886], [-6.763, -1.729, -17.871], [-0.953, -1.731, -17.864], [-3.861, -1.742, -17.86], [-6.76, -12.183, -17.852], [-12.569, -12.191, -17.849], [-9.666, -12.19, -17.834], [-6.75, -8.687, -16.845], [-6.761, -3.484, -16.822], [-2.391, -6.071, -16.826], [-2.413, -0.855, -16.786], [-5.296, -6.089, -16.811], [-9.652, -8.698, -16.797], [-5.316, -0.869, -16.767], [-8.203, -6.095, -16.807], [-3.845, -8.704, -16.796], [-3.849, -3.511, -16.773], [-8.212, -0.866, -16.75], [-9.66, -3.489, -16.773], [-5.301, -11.301, -16.751], [-8.202, -11.306, -16.746], [-11.121, -11.293, -16.742], [-11.12, -7.725, -14.806], [-6.75, -5.321, -14.79], [-6.71, -10.336, -14.724], [-0.958, -0.003, -14.711], [-2.414, -2.689, -14.722], [-5.241, -7.801, -14.725], [-11.174, -13.022, -14.675], [-8.229, -7.832, -14.707], [-9.634, -5.258, -14.696], [-8.248, -2.641, -14.679], [-5.283, -2.772, -14.67], [-3.833, -5.259, -14.669], [-3.849, -10.338, -14.646], [-9.712, -10.303, -14.644], [-3.908, -0.079, -14.425], [-6.754, -3.91, -12.522], [-6.665, -8.497, -12.496], [-11.09, -9.111, -12.474], [-2.289, -4.588, -12.45], [-1.3, 0.01, -12.083], [-11.482, -13.041, -12.004], [-2.046, -2.316, -10.85], [-6.605, -6.288, -10.888], [-6.406, -10.748, -10.829], [-10.962, -6.768, -10.876], [-6.574, -2.115, -10.582], [-10.933, -10.914, -10.561], [-8.766, -6.558, -9.317], [-4.415, -6.52, -9.318], [-4.262, -2.164, -9.303], [-8.62, -10.91, -9.288], [-8.744, -2.282, -9.102], [-4.389, -10.787, -9.085], [-8.699, -8.724, -7.723], [-8.731, -4.467, -7.641], [-4.375, -8.601, -7.633], [-4.343, -4.348, -7.727], [-4.333, -0.002, -7.705], [-0.019, -0.002, -7.667], [-10.896, -8.716, -6.152], [-2.179, -4.358, -6.152], [-6.537, -8.716, -6.152], [-6.537, -4.358, -6.152], [-6.537, 0.0, -6.152], [-2.179, 0.0, -6.152], [-10.896, -10.896, -4.608], [-2.179, -6.537, -4.608], [-6.537, -10.896, -4.608], [-6.537, -6.537, -4.608], [-6.537, -2.179, -4.608], [-2.179, -2.179, -4.608], [-8.716, -10.896, -3.064], [-8.716, -6.537, -3.064], [-4.358, -10.896, -3.064], [-4.358, -6.537, -3.064], [-4.358, -2.179, -3.064], [-8.716, -2.179, -3.064], [-8.716, -8.716, -1.532], [-8.716, -4.358, -1.532], [-4.358, -8.716, -1.532], [-4.358, -4.358, -1.532], [-4.358, 0.0, -1.532], [0.0, 0.0, -1.532], [-10.896, -8.716, 0.0], [-2.179, -4.358, 0.0], [-6.537, -8.716, 0.0], [-6.537, -4.358, 0.0], [-6.537, 0.0, 0.0], [-2.179, 0.0, 0.0], [-10.896, -10.896, 1.544], [-2.179, -6.537, 1.544], [-6.537, -10.896, 1.544], [-6.537, -6.537, 1.544], [-6.537, -2.179, 1.544], [-2.179, -2.179, 1.544], [-8.716, -10.896, 3.088], [-8.716, -6.537, 3.088], [-4.358, -10.896, 3.088], [-4.358, -6.537, 3.088], [-4.358, -2.179, 3.088], [-8.716, -2.179, 3.088], [-8.716, -8.716, 4.62], [-8.716, -4.358, 4.62], [-4.358, -8.716, 4.62], [-4.358, -4.358, 4.62], [-4.358, 0.0, 4.62], [0.0, 0.0, 4.62], [-10.896, -8.716, 6.152], [-2.179, -4.358, 6.152], [-6.537, -8.716, 6.152], [-6.537, -4.358, 6.152], [-6.537, 0.0, 6.152], [-2.179, 0.0, 6.152], [-10.9, -10.891, 7.601], [-2.183, -6.543, 7.699], [-6.54, -10.898, 7.703], [-6.536, -6.529, 7.72], [-6.541, -2.177, 7.671], [-2.183, -2.185, 7.715], [-8.802, -10.91, 9.178], [-4.281, -10.909, 9.182], [-8.682, -2.229, 9.252], [-4.402, -2.223, 9.253], [-8.734, -6.52, 9.284], [-4.344, -6.519, 9.293], [-4.422, -0.009, 10.712], [-8.663, -0.014, 10.71], [-8.76, -8.755, 10.748], [-4.322, -8.757, 10.757], [-4.342, -4.348, 10.925], [-8.738, -4.357, 10.923], [-6.542, -12.454, 12.044], [-6.547, -9.527, 12.242], [-2.18, -3.433, 12.43], [-6.54, -5.34, 12.429], [-6.543, -0.39, 12.455], [-10.897, -8.457, 12.462], [-6.537, -7.289, 14.628], [-6.534, -2.11, 14.641], [-9.413, -7.311, 14.662], [-3.661, -7.313, 14.663], [-10.894, -9.982, 14.66], [-7.981, -9.92, 14.663], [-3.642, -2.136, 14.67], [-0.714, -2.136, 14.67], [-9.434, -12.534, 14.667], [-12.354, -12.534, 14.668], [-5.093, -9.92, 14.665], [-7.987, -4.68, 14.682], [-5.086, -4.68, 14.682], [-2.178, -4.802, 14.691], [-6.535, -12.598, 14.684], [-7.983, -8.211, 16.728], [-5.092, -8.212, 16.729], [-7.983, -2.995, 16.739], [-5.09, -2.996, 16.741], [-3.643, -0.389, 16.739], [-0.715, -0.389, 16.739], [-3.629, -10.831, 16.74], [-9.444, -10.832, 16.741], [-3.641, -5.608, 16.752], [-9.432, -5.608, 16.752], [-6.537, -10.823, 16.738], [-6.536, -0.371, 16.79], [-10.896, -8.212, 16.788], [-2.179, -2.99, 16.794], [-6.536, -5.605, 16.8], [-5.086, -11.707, 17.842], [-7.99, -11.707, 17.842], [-6.538, -9.09, 17.846], [-9.438, -9.091, 17.853], [-3.638, -9.091, 17.853], [-2.179, -1.241, 17.854], [-2.179, -6.474, 17.861], [-9.437, -3.864, 17.863], [-3.637, -3.864, 17.864], [-10.896, -11.7, 17.859], [-7.99, -1.249, 17.864], [-5.085, -1.25, 17.864], [-6.537, -3.858, 17.869], [-5.084, -6.484, 17.871], [-7.991, -6.484, 17.871], [-10.895, -9.972, 18.945], [-5.084, -9.967, 18.936], [-12.354, -12.573, 18.945], [-7.989, -9.967, 18.936], [-6.536, -12.58, 18.932], [-0.72, -2.116, 18.946], [-9.436, -12.573, 18.946], [-3.635, -2.117, 18.946], [-2.177, -4.748, 18.946], [-6.536, -2.126, 18.948], [-5.078, -4.736, 18.953], [-3.636, -7.356, 18.95], [-7.994, -4.736, 18.953], [-6.537, -7.366, 18.95], [-9.436, -7.356, 18.95], [-10.893, -8.249, 21.107], [-5.086, -8.253, 21.106], [-3.635, -10.846, 21.109], [-7.988, -8.252, 21.108], [-6.539, -10.848, 21.105], [-0.728, -0.382, 21.098], [-9.442, -10.844, 21.108], [-3.631, -0.382, 21.097], [-2.176, -3.01, 21.092], [-6.54, -0.382, 21.1], [-5.084, -3.009, 21.094], [-3.628, -5.635, 21.097], [-7.989, -3.009, 21.096], [-6.536, -5.639, 21.1], [-9.439, -5.637, 21.099], [-10.895, -9.966, 23.284], [-5.091, -9.969, 23.286], [-12.352, -12.576, 23.267], [-7.989, -9.968, 23.288], [-6.535, -12.577, 23.262], [-0.724, -2.121, 23.237], [-9.449, -12.572, 23.261], [-3.63, -2.128, 23.235], [-2.168, -4.744, 23.234], [-6.532, -2.12, 23.239], [-5.084, -4.748, 23.235], [-3.63, -7.375, 23.262], [-7.984, -4.749, 23.242], [-6.533, -7.376, 23.274], [-9.438, -7.371, 23.266]]}, "structure_relaxed_in_r2scan": {"lattice_angstrom": [[-8.716, 0.0, 0.0], [-4.358, -13.075, 0.0], [3.14, 3.04, 42.228]], "species": ["C", "C", "C", "C", "C", "C", "C", "C", "C", "C", "C", "C", "C", "C", "C", "V", "V", "V", "V", "V", "V", "V", "V", "V", "V", "V", "V", "V", "V", "V", "Al", "Al", "Al", "Al", "Al", "Al", "Al", "Al", "Al", "Al", "Al", "Al", "Al", "Al", "Sb", "Sb", "Sb", "Sb", "Sb", "Sb", "Sb", "Al", "Al", "Al", "Al", "Al", "Al", "Sb", "Sb", "Sb", "Sb", "Sb", "Sb", "Ga", "Ga", "Ga", "Ga", "Ga", "Ga", "Sb", "Sb", "Sb", "Sb", "Sb", "Sb", "Al", "Al", "Al", "Al", "Al", "Al", "Sb", "Sb", "Sb", "Sb", "Sb", "Sb", "Ga", "Ga", "Ga", "Ga", "Ga", "Ga", "Sb", "Sb", "Sb", "Sb", "Sb", "Sb", "Al", "Al", "Al", "Al", "Al", "Al", "Sb", "Sb", "Sb", "Sb", "Sb", "Sb", "Ga", "Ga", "Ga", "Ga", "Ga", "Ga", "Sb", "Sb", "Sb", "Sb", "Sb", "Sb", "Al", "Al", "Al", "Al", "Al", "Al", "Sb", "Sb", "Sb", "Sb", "Sb", "Sb", "Ga", "Ga", "Ga", "Ga", "Ga", "Ga", "Sb", "Sb", "Sb", "Sb", "Sb", "Sb", "Al", "Al", "Al", "Al", "Al", "Al", "Al", "Al", "Al", "Al", "Al", "Al", "Al", "Al", "Al", "V", "V", "V", "V", "V", "V", "V", "V", "V", "V", "V", "V", "V", "V", "V", "C", "C", "C", "C", "C", "C", "C", "C", "C", "C", "C", "C", "C", "C", "C", "V", "V", "V", "V", "V", "V", "V", "V", "V", "V", "V", "V", "V", "V", "V", "Al", "Al", "Al", "Al", "Al", "Al", "Al", "Al", "Al", "Al", "Al", "Al", "Al", "Al", "Al", "V", "V", "V", "V", "V", "V", "V", "V", "V", "V", "V", "V", "V", "V", "V"], "cartesian_positions_angstrom": [[-6.768, -6.892, -17.927], [-5.315, -9.525, -17.901], [-5.322, -4.298, -17.916], [-9.674, -6.906, -17.92], [-3.864, -6.903, -17.916], [-2.415, -4.292, -17.916], [-8.221, -9.532, -17.884], [-8.23, -4.296, -17.912], [-11.126, -9.52, -17.895], [-6.781, -1.678, -17.889], [-0.974, -1.682, -17.879], [-3.878, -1.692, -17.882], [-6.776, -12.131, -17.843], [-12.585, -12.124, -17.862], [-9.678, -12.134, -17.843], [-6.762, -8.619, -16.86], [-6.779, -3.43, -16.824], [-2.408, -6.026, -16.829], [-2.437, -0.823, -16.785], [-5.315, -6.031, -16.806], [-9.671, -8.634, -16.819], [-5.333, -0.82, -16.789], [-8.221, -6.037, -16.813], [-3.861, -8.638, -16.813], [-3.87, -3.458, -16.807], [-8.235, -0.803, -16.795], [-9.68, -3.441, -16.794], [-5.313, -11.243, -16.755], [-8.221, -11.264, -16.723], [-11.13, -11.241, -16.753], [-11.115, -7.706, -14.829], [-6.785, -5.155, -14.805], [-6.733, -10.204, -14.775], [-0.972, 0.029, -14.753], [-2.409, -2.633, -14.747], [-5.301, -7.762, -14.78], [-11.213, -13.002, -14.725], [-8.193, -7.776, -14.784], [-9.647, -5.164, -14.723], [-8.202, -2.536, -14.761], [-5.354, -2.682, -14.731], [-3.843, -5.155, -14.705], [-3.832, -10.246, -14.695], [-9.709, -10.202, -14.69], [-3.935, -0.119, -14.47], [-6.605, -4.196, -12.382], [-6.679, -8.532, -12.485], [-11.112, -9.124, -12.444], [-2.287, -4.63, -12.434], [-1.299, -0.009, -12.108], [-11.485, -13.089, -12.045], [-2.055, -2.354, -10.879], [-6.555, -6.383, -10.796], [-6.397, -10.769, -10.843], [-10.953, -6.808, -10.872], [-6.572, -2.205, -10.665], [-10.908, -10.969, -10.58], [-8.761, -6.61, -9.286], [-4.372, -6.58, -9.254], [-4.272, -2.183, -9.31], [-8.604, -10.936, -9.273], [-8.736, -2.292, -9.133], [-4.371, -10.83, -9.097], [-8.704, -8.75, -7.708], [-8.731, -4.475, -7.659], [-4.365, -8.66, -7.623], [-4.341, -4.366, -7.729], [-4.332, -0.032, -7.707], [-0.019, -0.032, -7.678], [-10.896, -8.716, -6.152], [-2.179, -4.358, -6.152], [-6.537, -8.716, -6.152], [-6.537, -4.358, -6.152], [-6.537, 0.0, -6.152], [-2.179, 0.0, -6.152], [-10.896, -10.896, -4.608], [-2.179, -6.537, -4.608], [-6.537, -10.896, -4.608], [-6.537, -6.537, -4.608], [-6.537, -2.179, -4.608], [-2.179, -2.179, -4.608], [-8.716, -10.896, -3.064], [-8.716, -6.537, -3.064], [-4.358, -10.896, -3.064], [-4.358, -6.537, -3.064], [-4.358, -2.179, -3.064], [-8.716, -2.179, -3.064], [-8.716, -8.716, -1.532], [-8.716, -4.358, -1.532], [-4.358, -8.716, -1.532], [-4.358, -4.358, -1.532], [-4.358, 0.0, -1.532], [0.0, 0.0, -1.532], [-10.896, -8.716, 0.0], [-2.179, -4.358, 0.0], [-6.537, -8.716, 0.0], [-6.537, -4.358, 0.0], [-6.537, 0.0, 0.0], [-2.179, 0.0, 0.0], [-10.896, -10.896, 1.544], [-2.179, -6.537, 1.544], [-6.537, -10.896, 1.544], [-6.537, -6.537, 1.544], [-6.537, -2.179, 1.544], [-2.179, -2.179, 1.544], [-8.716, -10.896, 3.088], [-8.716, -6.537, 3.088], [-4.358, -10.896, 3.088], [-4.358, -6.537, 3.088], [-4.358, -2.179, 3.088], [-8.716, -2.179, 3.088], [-8.716, -8.716, 4.62], [-8.716, -4.358, 4.62], [-4.358, -8.716, 4.62], [-4.358, -4.358, 4.62], [-4.358, 0.0, 4.62], [0.0, 0.0, 4.62], [-10.896, -8.716, 6.152], [-2.179, -4.358, 6.152], [-6.537, -8.716, 6.152], [-6.537, -4.358, 6.152], [-6.537, 0.0, 6.152], [-2.179, 0.0, 6.152], [-10.897, -10.892, 7.615], [-2.178, -6.55, 7.7], [-6.539, -10.898, 7.717], [-6.538, -6.532, 7.718], [-6.538, -2.171, 7.684], [-2.179, -2.184, 7.722], [-8.794, -10.897, 9.197], [-4.283, -10.891, 9.194], [-8.689, -2.223, 9.25], [-4.386, -2.225, 9.247], [-8.73, -6.507, 9.255], [-4.345, -6.506, 9.252], [-4.424, -0.009, 10.715], [-8.651, -0.002, 10.711], [-8.756, -8.722, 10.744], [-4.322, -8.717, 10.747], [-4.326, -4.36, 10.928], [-8.749, -4.359, 10.931], [-6.538, -12.438, 12.052], [-6.538, -9.521, 12.245], [-2.181, -3.376, 12.482], [-6.536, -5.295, 12.474], [-6.54, -0.342, 12.47], [-10.895, -8.406, 12.481], [-6.543, -7.206, 14.706], [-6.541, -2.055, 14.71], [-9.455, -7.306, 14.728], [-3.622, -7.307, 14.73], [-10.9, -9.915, 14.705], [-7.963, -9.91, 14.712], [-3.624, -2.163, 14.721], [-0.735, -2.163, 14.72], [-9.476, -12.56, 14.742], [-12.316, -12.562, 14.743], [-5.117, -9.91, 14.713], [-7.968, -4.698, 14.75], [-5.109, -4.697, 14.748], [-2.18, -4.722, 14.752], [-6.541, -12.578, 14.721], [-7.988, -8.22, 16.778], [-5.09, -8.22, 16.778], [-7.985, -2.994, 16.796], [-5.091, -2.994, 16.796], [-3.638, -0.392, 16.772], [-0.722, -0.392, 16.773], [-3.629, -10.836, 16.771], [-9.449, -10.835, 16.772], [-3.636, -5.609, 16.797], [-9.442, -5.61, 16.799], [-6.537, -10.84, 16.763], [-6.538, -0.372, 16.822], [-10.896, -8.217, 16.813], [-2.178, -2.997, 16.826], [-6.538, -5.598, 16.839], [-5.082, -11.711, 17.863], [-7.996, -11.712, 17.862], [-6.539, -9.1, 17.874], [-9.439, -9.096, 17.88], [-3.64, -9.098, 17.879], [-2.18, -1.248, 17.881], [-2.181, -6.481, 17.896], [-9.436, -3.866, 17.9], [-3.64, -3.867, 17.899], [-10.898, -11.702, 17.886], [-7.995, -1.25, 17.891], [-5.082, -1.249, 17.89], [-6.538, -3.864, 17.911], [-5.081, -6.486, 17.896], [-7.995, -6.487, 17.897], [-10.899, -9.97, 18.974], [-5.09, -9.974, 18.966], [-12.356, -12.574, 18.976], [-7.99, -9.974, 18.965], [-6.541, -12.58, 18.96], [-0.726, -2.117, 18.985], [-9.439, -12.573, 18.977], [-3.636, -2.117, 18.982], [-2.181, -4.748, 18.988], [-6.54, -2.123, 18.987], [-5.081, -4.738, 18.996], [-3.637, -7.362, 18.984], [-7.995, -4.738, 18.994], [-6.539, -7.368, 18.983], [-9.441, -7.362, 18.987], [-10.897, -8.269, 21.121], [-5.086, -8.273, 21.12], [-3.633, -10.862, 21.118], [-7.985, -8.271, 21.117], [-6.538, -10.866, 21.114], [-0.733, -0.399, 21.105], [-9.445, -10.859, 21.117], [-3.631, -0.4, 21.104], [-2.181, -3.029, 21.104], [-6.541, -0.403, 21.107], [-5.086, -3.026, 21.105], [-3.626, -5.664, 21.113], [-7.988, -3.03, 21.106], [-6.536, -5.664, 21.114], [-9.442, -5.658, 21.112], [-10.905, -9.963, 23.274], [-5.09, -9.965, 23.276], [-12.354, -12.579, 23.245], [-7.993, -9.961, 23.27], [-6.544, -12.578, 23.24], [-0.73, -2.124, 23.222], [-9.454, -12.578, 23.239], [-3.635, -2.126, 23.226], [-2.172, -4.738, 23.221], [-6.537, -2.12, 23.227], [-5.086, -4.739, 23.217], [-3.637, -7.376, 23.26], [-7.989, -4.745, 23.225], [-6.531, -7.374, 23.267], [-9.442, -7.364, 23.254]]}}, {"contact_face": "(0001)", "contact_strains_percent": [6.8, 2.8], "area_angstrom2": 95.0, "formula": "C48Al68Ga21Sb46V96", "electron_barrier_eV": 0.33, "hole_barrier_eV": 0.52, "interface_energy_J_per_m2": 1.12, "rough_electron_barriers_at_the_semiconductors_upper_and_lower_faces_from_the_field_in_its_middle_eV": [0.19, 0.46], "k_mesh": [4, 2, 1], "largest_force_eV_per_angstrom": 0.105, "relaxation_settled": true, "thickest_mixed_layer_angstrom": 0.0, "contact_atoms": 192, "contact_atoms_over_3.6_angstrom_from_the_semiconductors": 160, "structure_from_the_learned_potential": {"lattice_angstrom": [[4.358, 4.358, 0.0], [-13.075, 8.716, 0.0], [-2.643, 3.852, 52.203]], "species": ["V", "V", "V", "V", "V", "V", "V", "V", "V", "V", "V", "V", "C", "C", "C", "C", "C", "C", "C", "C", "C", "C", "C", "C", "V", "V", "V", "V", "V", "V", "V", "V", "V", "V", "V", "V", "Ga", "Al", "Sb", "Al", "Al", "Al", "Sb", "Sb", "Sb", "Sb", "Al", "Sb", "Sb", "Sb", "Sb", "Sb", "Ga", "Ga", "Ga", "Ga", "Ga", "Sb", "Sb", "Sb", "Sb", "Sb", "Al", "Al", "Al", "Al", "Al", "Sb", "Sb", "Sb", "Sb", "Sb", "Ga", "Ga", "Ga", "Ga", "Ga", "Sb", "Sb", "Sb", "Sb", "Sb", "Al", "Al", "Al", "Al", "Al", "Sb", "Sb", "Sb", "Sb", "Sb", "Ga", "Ga", "Ga", "Ga", "Ga", "Sb", "Sb", "Sb", "Sb", "Sb", "Al", "Al", "Al", "Al", "Al", "Sb", "Sb", "Sb", "Sb", "Sb", "Ga", "Ga", "Ga", "Ga", "Ga", "Sb", "Sb", "Sb", "Sb", "Sb", "Sb", "Al", "Al", "Al", "Al", "Al", "Al", "Al", "Al", "Al", "Al", "Al", "Al", "V", "V", "V", "V", "V", "V", "V", "V", "V", "V", "V", "V", "C", "C", "C", "C", "C", "C", "C", "C", "C", "C", "C", "C", "V", "V", "V", "V", "V", "V", "V", "V", "V", "V", "V", "V", "Al", "Al", "Al", "Al", "Al", "Al", "Al", "Al", "Al", "Al", "Al", "Al", "V", "V", "V", "V", "V", "V", "V", "V", "V", "V", "V", "V", "C", "C", "C", "C", "C", "C", "C", "C", "C", "C", "C", "C", "V", "V", "V", "V", "V", "V", "V", "V", "V", "V", "V", "V", "Al", "Al", "Al", "Al", "Al", "Al", "Al", "Al", "Al", "Al", "Al", "Al", "V", "V", "V", "V", "V", "V", "V", "V", "V", "V", "V", "V", "C", "C", "C", "C", "C", "C", "C", "C", "C", "C", "C", "C", "V", "V", "V", "V", "V", "V", "V", "V", "V", "V", "V", "V", "Al", "Al", "Al", "Al", "Al", "Al", "Al", "Al", "Al", "Al", "Al", "Al"], "cartesian_positions_angstrom": [[-6.439, 7.387, -16.113], [-7.155, 10.305, -16.119], [-9.34, 8.118, -16.112], [-10.073, 11.052, -16.094], [-4.27, 9.576, -16.101], [-12.258, 8.87, -16.08], [-5.696, 4.471, -16.055], [-3.517, 6.647, -16.054], [0.097, 3.048, -16.027], [2.276, 5.224, -16.019], [-0.619, 5.947, -16.008], [-2.802, 3.764, -15.998], [-11.018, 7.646, -15.09], [-5.962, 9.099, -15.079], [-8.822, 9.813, -15.074], [-8.158, 6.908, -15.06], [-3.055, 8.36, -15.024], [-5.236, 6.186, -15.018], [1.31, 1.825, -15.002], [3.5, 3.998, -14.986], [0.6, 4.726, -14.948], [-2.32, 5.462, -14.945], [-4.501, 3.283, -14.935], [-1.578, 2.554, -14.935], [-6.94, 5.69, -14.036], [-10.484, 9.365, -14.041], [-4.758, 7.887, -14.025], [-8.332, 11.488, -14.026], [-7.622, 8.572, -14.0], [-0.381, 1.324, -13.915], [1.818, 3.479, -13.908], [-4.037, 5.003, -13.892], [-1.857, 7.169, -13.894], [-5.503, 10.786, -13.912], [-1.09, 4.259, -13.889], [1.082, 6.423, -13.888], [-8.095, 6.776, -11.89], [-9.828, 10.902, -11.894], [-11.336, 8.169, -11.894], [-3.734, 6.776, -11.825], [-0.53, 5.997, -11.79], [0.122, 2.919, -11.783], [-6.012, 8.756, -11.777], [-6.022, 4.635, -11.719], [-2.707, 3.876, -11.639], [2.31, 5.062, -11.634], [-6.41, 10.735, -9.989], [-9.009, 10.845, -9.257], [0.598, 2.227, -9.224], [-8.285, 6.575, -9.146], [-3.659, 6.516, -9.145], [-0.713, 6.446, -9.126], [-8.746, 8.734, -7.677], [-4.361, 4.318, -7.731], [-4.309, 8.677, -7.704], [-0.04, 0.053, -7.794], [-0.019, 4.278, -7.705], [-10.896, 8.716, -6.152], [-6.537, 4.358, -6.152], [-6.537, 8.716, -6.152], [2.179, 4.358, -6.152], [-2.179, 4.358, -6.152], [-6.537, 10.896, -4.608], [-2.179, 6.537, -4.608], [-6.537, 6.537, -4.608], [-10.896, 10.896, -4.608], [-2.179, 2.179, -4.608], [-8.716, 6.537, -3.064], [0.0, 6.537, -3.064], [-4.358, 6.537, -3.064], [-8.716, 10.896, -3.064], [0.0, 2.179, -3.064], [-8.716, 8.716, -1.532], [-4.358, 4.358, -1.532], [-4.358, 8.716, -1.532], [0.0, 0.0, -1.532], [0.0, 4.358, -1.532], [-10.896, 8.716, 0.0], [-6.537, 4.358, 0.0], [-6.537, 8.716, 0.0], [2.179, 4.358, 0.0], [-2.179, 4.358, 0.0], [-6.537, 10.896, 1.544], [-2.179, 6.537, 1.544], [-6.537, 6.537, 1.544], [-10.896, 10.896, 1.544], [-2.179, 2.179, 1.544], [-8.716, 6.537, 3.088], [0.0, 6.537, 3.088], [-4.358, 6.537, 3.088], [-8.716, 10.896, 3.088], [0.0, 2.179, 3.088], [-8.716, 8.716, 4.62], [-4.358, 4.358, 4.62], [-4.358, 8.716, 4.62], [0.0, 0.0, 4.62], [0.0, 4.358, 4.62], [-10.896, 8.716, 6.152], [-6.537, 4.358, 6.152], [-6.537, 8.716, 6.152], [2.179, 4.358, 6.152], [-2.179, 4.358, 6.152], [-6.444, 10.893, 7.663], [-2.272, 6.54, 7.67], [-6.545, 6.535, 7.678], [-10.921, 10.881, 7.7], [-2.162, 2.194, 7.706], [-8.647, 10.809, 9.122], [-0.073, 6.614, 9.141], [-8.663, 6.474, 9.292], [-4.426, 6.578, 9.288], [0.0, 2.173, 9.336], [-8.695, 12.898, 10.736], [0.001, 4.514, 10.747], [-8.557, 8.683, 10.75], [-4.519, 4.385, 10.778], [-4.368, 8.701, 10.907], [-10.821, 8.668, 12.195], [-2.235, 4.383, 12.214], [1.775, 5.889, 12.485], [2.637, 2.797, 12.497], [-2.237, 8.509, 12.553], [-6.52, 8.866, 12.599], [-2.616, 6.882, 14.742], [-6.156, 10.537, 14.766], [-7.556, 5.486, 14.777], [0.371, 6.144, 14.796], [1.1, 3.212, 14.797], [-5.427, 7.555, 14.81], [-9.043, 11.229, 14.812], [-4.723, 4.794, 14.81], [-8.318, 8.326, 14.818], [-1.089, 1.088, 14.813], [-11.235, 9.015, 14.822], [-1.775, 4.011, 14.836], [-0.843, 7.4, 16.828], [-8.83, 6.652, 16.843], [-3.745, 8.125, 16.86], [0.624, 1.565, 16.856], [-7.369, 11.719, 16.86], [-9.548, 9.553, 16.861], [-0.095, 4.486, 16.863], [-3.013, 5.212, 16.875], [-5.936, 5.929, 16.885], [2.795, 3.756, 16.892], [-2.284, 2.31, 16.894], [-6.642, 8.823, 16.919], [-1.316, 5.704, 17.925], [-3.511, 3.518, 17.932], [-10.038, 7.862, 17.936], [-8.581, 12.949, 17.936], [-2.054, 8.595, 17.937], [-4.229, 6.425, 17.939], [-10.765, 10.77, 17.938], [-0.588, 2.789, 17.938], [-4.95, 9.327, 17.948], [-7.863, 10.042, 17.951], [-7.147, 7.136, 17.956], [1.583, 4.97, 17.949], [-1.076, 1.094, 18.999], [-11.252, 9.078, 18.99], [1.095, 3.27, 18.996], [-9.071, 11.255, 18.998], [-6.164, 10.538, 19.003], [-7.626, 5.45, 19.004], [-4.715, 4.724, 18.992], [-8.357, 8.348, 19.006], [-5.436, 7.626, 19.009], [-2.531, 6.909, 18.99], [0.365, 6.185, 18.992], [-1.806, 4.008, 18.992], [-2.303, 2.316, 21.146], [0.604, 1.583, 21.148], [-0.126, 4.493, 21.145], [2.782, 3.764, 21.149], [-7.388, 11.756, 21.15], [-8.844, 6.668, 21.154], [-5.935, 5.94, 21.151], [-9.572, 9.573, 21.15], [-6.664, 8.849, 21.154], [-3.754, 8.12, 21.151], [-0.852, 7.397, 21.147], [-3.029, 5.219, 21.145], [-1.086, 1.09, 23.298], [-11.255, 9.08, 23.301], [1.093, 3.27, 23.298], [-9.076, 11.259, 23.3], [-6.171, 10.532, 23.302], [-7.624, 5.448, 23.301], [-4.718, 4.722, 23.299], [-8.35, 8.353, 23.302], [-5.444, 7.627, 23.3], [-2.539, 6.901, 23.3], [0.367, 6.176, 23.298], [-1.812, 3.996, 23.298], [1.581, 4.963, 24.358], [-8.589, 12.952, 24.36], [-0.599, 2.784, 24.358], [-10.768, 10.773, 24.36], [-7.863, 10.046, 24.362], [-4.957, 9.32, 24.361], [-2.051, 8.594, 24.36], [-10.042, 7.867, 24.362], [-7.136, 7.141, 24.361], [-4.23, 6.415, 24.36], [-1.324, 5.689, 24.359], [-3.504, 3.51, 24.359], [-2.289, 2.295, 25.415], [0.616, 1.568, 25.416], [-0.109, 4.474, 25.415], [2.796, 3.748, 25.416], [-7.374, 11.737, 25.418], [-8.826, 6.652, 25.418], [-5.92, 5.926, 25.418], [-9.553, 9.558, 25.418], [-6.647, 8.831, 25.418], [-3.741, 8.105, 25.418], [-0.836, 7.38, 25.416], [-3.015, 5.2, 25.416], [-1.072, 1.073, 27.566], [-11.239, 9.061, 27.568], [1.107, 3.252, 27.566], [-9.06, 11.24, 27.568], [-6.154, 10.512, 27.57], [-7.607, 5.429, 27.57], [-4.703, 4.705, 27.569], [-8.332, 8.333, 27.57], [-5.428, 7.608, 27.57], [-2.524, 6.884, 27.569], [0.38, 6.159, 27.566], [-1.799, 3.98, 27.566], [-2.293, 2.29, 29.714], [0.615, 1.559, 29.714], [-0.114, 4.469, 29.714], [2.794, 3.738, 29.714], [-7.372, 11.724, 29.717], [-8.823, 6.639, 29.721], [-5.921, 5.917, 29.722], [-9.55, 9.545, 29.717], [-6.644, 8.818, 29.722], [-3.742, 8.096, 29.722], [-0.84, 7.374, 29.719], [-3.019, 5.195, 29.718], [1.578, 4.957, 30.771], [-8.589, 12.941, 30.772], [-0.602, 2.777, 30.771], [-10.767, 10.763, 30.772], [-7.859, 10.033, 30.778], [-4.954, 9.308, 30.784], [-2.052, 8.586, 30.783], [-10.038, 7.853, 30.777], [-7.133, 7.128, 30.784], [-4.231, 6.407, 30.783], [-1.329, 5.684, 30.777], [-3.508, 3.505, 30.777], [-1.087, 1.084, 31.826], [-11.253, 9.068, 31.828], [1.092, 3.264, 31.825], [-9.074, 11.248, 31.83], [-6.166, 10.52, 31.837], [-7.62, 5.438, 31.845], [-4.719, 4.717, 31.842], [-8.345, 8.34, 31.838], [-5.441, 7.617, 31.845], [-2.54, 6.896, 31.842], [0.364, 6.171, 31.833], [-1.815, 3.992, 31.832], [-2.315, 2.317, 33.968], [0.604, 1.573, 33.955], [-0.137, 4.493, 33.969], [2.778, 3.752, 33.957], [-7.38, 11.728, 33.975], [-8.832, 6.643, 34.001], [-5.94, 5.937, 34.017], [-9.562, 9.546, 33.974], [-6.653, 8.823, 34.002], [-3.764, 8.116, 34.016], [-0.867, 7.404, 33.996], [-3.047, 5.222, 33.997]]}, "structure_relaxed_in_r2scan": {"lattice_angstrom": [[4.358, 4.358, 0.0], [-13.075, 8.716, 0.0], [-2.63, 3.857, 52.121]], "species": ["V", "V", "V", "V", "V", "V", "V", "V", "V", "V", "V", "V", "C", "C", "C", "C", "C", "C", "C", "C", "C", "C", "C", "C", "V", "V", "V", "V", "V", "V", "V", "V", "V", "V", "V", "V", "Ga", "Al", "Sb", "Al", "Al", "Al", "Sb", "Sb", "Sb", "Sb", "Al", "Sb", "Sb", "Sb", "Sb", "Sb", "Ga", "Ga", "Ga", "Ga", "Ga", "Sb", "Sb", "Sb", "Sb", "Sb", "Al", "Al", "Al", "Al", "Al", "Sb", "Sb", "Sb", "Sb", "Sb", "Ga", "Ga", "Ga", "Ga", "Ga", "Sb", "Sb", "Sb", "Sb", "Sb", "Al", "Al", "Al", "Al", "Al", "Sb", "Sb", "Sb", "Sb", "Sb", "Ga", "Ga", "Ga", "Ga", "Ga", "Sb", "Sb", "Sb", "Sb", "Sb", "Al", "Al", "Al", "Al", "Al", "Sb", "Sb", "Sb", "Sb", "Sb", "Ga", "Ga", "Ga", "Ga", "Ga", "Sb", "Sb", "Sb", "Sb", "Sb", "Sb", "Al", "Al", "Al", "Al", "Al", "Al", "Al", "Al", "Al", "Al", "Al", "Al", "V", "V", "V", "V", "V", "V", "V", "V", "V", "V", "V", "V", "C", "C", "C", "C", "C", "C", "C", "C", "C", "C", "C", "C", "V", "V", "V", "V", "V", "V", "V", "V", "V", "V", "V", "V", "Al", "Al", "Al", "Al", "Al", "Al", "Al", "Al", "Al", "Al", "Al", "Al", "V", "V", "V", "V", "V", "V", "V", "V", "V", "V", "V", "V", "C", "C", "C", "C", "C", "C", "C", "C", "C", "C", "C", "C", "V", "V", "V", "V", "V", "V", "V", "V", "V", "V", "V", "V", "Al", "Al", "Al", "Al", "Al", "Al", "Al", "Al", "Al", "Al", "Al", "Al", "V", "V", "V", "V", "V", "V", "V", "V", "V", "V", "V", "V", "C", "C", "C", "C", "C", "C", "C", "C", "C", "C", "C", "C", "V", "V", "V", "V", "V", "V", "V", "V", "V", "V", "V", "V", "Al", "Al", "Al", "Al", "Al", "Al", "Al", "Al", "Al", "Al", "Al", "Al"], "cartesian_positions_angstrom": [[-6.448, 7.389, -16.122], [-7.166, 10.3, -16.116], [-9.35, 8.116, -16.111], [-10.083, 11.048, -16.093], [-4.28, 9.573, -16.101], [-12.258, 8.867, -16.101], [-5.703, 4.465, -16.047], [-3.52, 6.642, -16.042], [0.091, 3.05, -16.035], [2.258, 5.221, -16.02], [-0.612, 5.947, -15.996], [-2.805, 3.766, -15.981], [-11.024, 7.642, -15.082], [-5.986, 9.089, -15.069], [-8.829, 9.815, -15.042], [-8.16, 6.913, -15.066], [-3.069, 8.374, -15.011], [-5.253, 6.184, -15.008], [1.303, 1.82, -15.013], [3.49, 3.993, -14.998], [0.596, 4.731, -14.937], [-2.324, 5.467, -14.925], [-4.513, 3.279, -14.917], [-1.583, 2.553, -14.938], [-6.962, 5.707, -14.031], [-10.516, 9.358, -14.039], [-4.775, 7.887, -14.031], [-8.337, 11.511, -14.034], [-7.64, 8.568, -13.988], [-0.389, 1.317, -13.947], [1.801, 3.476, -13.908], [-4.052, 4.992, -13.864], [-1.882, 7.186, -13.881], [-5.5, 10.782, -13.934], [-1.095, 4.264, -13.883], [1.092, 6.434, -13.851], [-8.145, 6.808, -11.9], [-9.773, 10.807, -11.904], [-11.266, 8.099, -11.904], [-3.759, 6.755, -11.829], [-0.535, 6.033, -11.779], [0.168, 2.811, -11.78], [-6.021, 8.811, -11.799], [-6.012, 4.644, -11.751], [-2.692, 3.889, -11.679], [2.391, 4.977, -11.677], [-6.382, 10.726, -9.944], [-8.955, 10.837, -9.247], [0.638, 2.252, -9.199], [-8.247, 6.593, -9.155], [-3.618, 6.54, -9.145], [-0.686, 6.464, -9.109], [-8.744, 8.732, -7.663], [-4.353, 4.336, -7.73], [-4.307, 8.713, -7.704], [-0.037, 0.07, -7.798], [-0.015, 4.287, -7.682], [-10.896, 8.716, -6.152], [-6.537, 4.358, -6.152], [-6.537, 8.716, -6.152], [2.179, 4.358, -6.152], [-2.179, 4.358, -6.152], [-6.537, 10.896, -4.608], [-2.179, 6.537, -4.608], [-6.537, 6.537, -4.608], [-10.896, 10.896, -4.608], [-2.179, 2.179, -4.608], [-8.716, 6.537, -3.064], [0.0, 6.537, -3.064], [-4.358, 6.537, -3.064], [-8.716, 10.896, -3.064], [0.0, 2.179, -3.064], [-8.716, 8.716, -1.532], [-4.358, 4.358, -1.532], [-4.358, 8.716, -1.532], [0.0, 0.0, -1.532], [0.0, 4.358, -1.532], [-10.896, 8.716, 0.0], [-6.537, 4.358, 0.0], [-6.537, 8.716, 0.0], [2.179, 4.358, 0.0], [-2.179, 4.358, 0.0], [-6.537, 10.896, 1.544], [-2.179, 6.537, 1.544], [-6.537, 6.537, 1.544], [-10.896, 10.896, 1.544], [-2.179, 2.179, 1.544], [-8.716, 6.537, 3.088], [0.0, 6.537, 3.088], [-4.358, 6.537, 3.088], [-8.716, 10.896, 3.088], [0.0, 2.179, 3.088], [-8.716, 8.716, 4.62], [-4.358, 4.358, 4.62], [-4.358, 8.716, 4.62], [0.0, 0.0, 4.62], [0.0, 4.358, 4.62], [-10.896, 8.716, 6.152], [-6.537, 4.358, 6.152], [-6.537, 8.716, 6.152], [2.179, 4.358, 6.152], [-2.179, 4.358, 6.152], [-6.455, 10.892, 7.671], [-2.266, 6.542, 7.682], [-6.542, 6.53, 7.688], [-10.924, 10.874, 7.705], [-2.169, 2.197, 7.714], [-8.658, 10.791, 9.126], [-0.07, 6.618, 9.153], [-8.673, 6.467, 9.283], [-4.422, 6.561, 9.288], [-0.002, 2.159, 9.338], [-8.691, 12.878, 10.742], [0.028, 4.498, 10.745], [-8.547, 8.673, 10.757], [-4.526, 4.376, 10.815], [-4.382, 8.69, 10.898], [-10.823, 8.659, 12.189], [-2.196, 4.32, 12.204], [1.735, 5.849, 12.516], [2.638, 2.761, 12.512], [-2.276, 8.478, 12.553], [-6.523, 8.832, 12.618], [-2.61, 6.893, 14.795], [-6.185, 10.456, 14.834], [-7.555, 5.442, 14.826], [0.398, 6.21, 14.841], [1.157, 3.243, 14.845], [-5.425, 7.587, 14.876], [-9.056, 11.265, 14.842], [-4.73, 4.773, 14.882], [-8.253, 8.341, 14.875], [-1.109, 1.091, 14.865], [-11.212, 8.984, 14.841], [-1.809, 4.021, 14.857], [-0.854, 7.399, 16.878], [-8.819, 6.658, 16.901], [-3.742, 8.131, 16.921], [0.637, 1.567, 16.888], [-7.372, 11.735, 16.891], [-9.558, 9.563, 16.891], [-0.107, 4.497, 16.886], [-3.019, 5.23, 16.919], [-5.936, 5.947, 16.939], [2.797, 3.772, 16.919], [-2.282, 2.332, 16.922], [-6.633, 8.822, 16.963], [-1.318, 5.704, 17.961], [-3.512, 3.531, 17.963], [-10.039, 7.869, 17.964], [-8.578, 12.956, 17.961], [-2.046, 8.606, 17.98], [-4.231, 6.43, 17.987], [-10.761, 10.781, 17.961], [-0.58, 2.795, 17.957], [-4.946, 9.333, 17.989], [-7.862, 10.05, 17.97], [-7.145, 7.147, 18.002], [1.582, 4.982, 17.966], [-1.072, 1.099, 19.027], [-11.25, 9.085, 19.025], [1.101, 3.275, 19.023], [-9.07, 11.26, 19.029], [-6.165, 10.544, 19.038], [-7.625, 5.457, 19.047], [-4.71, 4.725, 19.04], [-8.359, 8.358, 19.042], [-5.433, 7.632, 19.062], [-2.527, 6.908, 19.036], [0.368, 6.19, 19.021], [-1.797, 4.008, 19.029], [-2.309, 2.325, 21.16], [0.596, 1.599, 21.162], [-0.129, 4.504, 21.162], [2.776, 3.778, 21.164], [-7.399, 11.769, 21.166], [-8.853, 6.682, 21.175], [-5.94, 5.952, 21.175], [-9.578, 9.59, 21.169], [-6.674, 8.866, 21.173], [-3.759, 8.13, 21.175], [-0.853, 7.403, 21.168], [-3.03, 5.227, 21.166], [-1.08, 1.088, 23.301], [-11.25, 9.079, 23.305], [1.1, 3.267, 23.301], [-9.07, 11.258, 23.304], [-6.167, 10.532, 23.306], [-7.618, 5.447, 23.306], [-4.711, 4.72, 23.302], [-8.345, 8.353, 23.305], [-5.438, 7.625, 23.303], [-2.532, 6.898, 23.303], [0.374, 6.172, 23.301], [-1.805, 3.992, 23.301], [1.584, 4.962, 24.36], [-8.587, 12.952, 24.362], [-0.595, 2.783, 24.36], [-10.766, 10.774, 24.362], [-7.861, 10.046, 24.364], [-4.956, 9.32, 24.361], [-2.048, 8.594, 24.361], [-10.04, 7.868, 24.364], [-7.134, 7.142, 24.362], [-4.228, 6.415, 24.361], [-1.321, 5.688, 24.359], [-3.501, 3.509, 24.36], [-2.291, 2.299, 25.419], [0.614, 1.573, 25.42], [-0.112, 4.478, 25.419], [2.793, 3.752, 25.42], [-7.377, 11.742, 25.422], [-8.829, 6.656, 25.421], [-5.924, 5.93, 25.42], [-9.556, 9.563, 25.422], [-6.65, 8.835, 25.42], [-3.744, 8.109, 25.419], [-0.838, 7.383, 25.418], [-3.017, 5.204, 25.418], [-1.061, 1.065, 27.553], [-11.229, 9.052, 27.555], [1.118, 3.244, 27.553], [-9.05, 11.232, 27.556], [-6.144, 10.504, 27.556], [-7.596, 5.421, 27.555], [-4.692, 4.697, 27.552], [-8.322, 8.325, 27.555], [-5.417, 7.6, 27.555], [-2.513, 6.875, 27.552], [0.392, 6.15, 27.552], [-1.788, 3.971, 27.552], [-2.295, 2.297, 29.685], [0.613, 1.567, 29.686], [-0.116, 4.477, 29.686], [2.792, 3.747, 29.686], [-7.374, 11.732, 29.688], [-8.827, 6.648, 29.689], [-5.922, 5.925, 29.688], [-9.552, 9.552, 29.688], [-6.647, 8.827, 29.691], [-3.744, 8.104, 29.687], [-0.842, 7.383, 29.687], [-3.021, 5.203, 29.687], [1.579, 4.96, 30.74], [-8.586, 12.944, 30.743], [-0.6, 2.781, 30.741], [-10.765, 10.765, 30.742], [-7.855, 10.034, 30.747], [-4.951, 9.31, 30.748], [-2.05, 8.59, 30.747], [-10.035, 7.855, 30.746], [-7.13, 7.13, 30.75], [-4.229, 6.41, 30.748], [-1.328, 5.689, 30.744], [-3.508, 3.509, 30.744], [-1.084, 1.084, 31.793], [-11.246, 9.065, 31.797], [1.096, 3.264, 31.793], [-9.068, 11.244, 31.8], [-6.161, 10.517, 31.806], [-7.616, 5.434, 31.81], [-4.716, 4.717, 31.806], [-8.342, 8.337, 31.806], [-5.436, 7.616, 31.809], [-2.537, 6.898, 31.807], [0.367, 6.171, 31.8], [-1.813, 3.992, 31.799], [-2.322, 2.327, 33.913], [0.6, 1.586, 33.898], [-0.142, 4.505, 33.912], [2.774, 3.762, 33.903], [-7.379, 11.739, 33.921], [-8.835, 6.651, 33.95], [-5.948, 5.954, 33.959], [-9.571, 9.551, 33.923], [-6.657, 8.832, 33.949], [-3.773, 8.132, 33.963], [-0.875, 7.419, 33.939], [-3.061, 5.238, 33.938]]}}], "notes_on_the_results": {"notes": ["at electron barriers under 0.15 eV the Fermi level is inside r²SCAN's own conduction band, whose electrons may hold the barrier up", "the search could add or remove atoms at the chemical potentials given, as if from a reservoir, and the interface energy includes what that gained; had the two crystals been their only source, with pure elements left over or the alloy's proportions shifted, the same cells would give 1.27 J/m², or less if those elements reacted in turn", "along (001) this ordered alloy is a stack of pure planes, and the search tried only three of each face's four endings, so which parent compound's layer meets the contact, and a surplus of up to a plane, may come from that limit or from only a slight preference"]}, "run_times": ["structure search with the learned potential PET-MAD, 3 runs (237 to 279 atoms): 996 to 1,365 s each on 16 vCPUs (AMD EPYC, Intel Xeon).", "r²SCAN relaxation in our DFT code, 2 runs (237 to 279 atoms): 228 to 309 s each on 60 vCPUs (Intel Xeon).", "r²SCAN single point in our DFT code (237 atoms): 483 s on 60 vCPUs (AMD EPYC).", "r²SCAN single point in our DFT code (279 atoms): 219 s on 60 vCPUs (AMD EPYC)."]}